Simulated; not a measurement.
{"formula": "LaGaO3", "space_group": "Pnma", "property": "the elastic constants, and the bulk, shear and Young's moduli", "method": {"name": "small strains, starting from the crystal as relaxed in PBEsol", "program": "our DFT code", "run_in": "PBEsol", "as_run": ["Our DFT code strained the relaxed crystal, in PBEsol."], "in_general": "The cell is strained slightly along each independent direction, its atoms are relaxed, and the elastic constants are read from the stresses, in the ground state's own method and magnetic order. The moduli are Hill's means for a dense polycrystal at 0 K. They say how a perfect crystal gives at first, and nothing of when it yields or breaks. Our DFT code, VASP or ABINIT gives the forces and stresses, and our own scripts fit the constants to them. Outside our DFT code they also relax the atoms, and they correct VASP's stress for its cutoff."}, "notes": ["Our DFT code strained the relaxed crystal, in PBEsol."], "values": {"bulk_modulus_in_GPa": 172, "shear_modulus_in_GPa": 82, "Young's_modulus_in_GPa": 212}, "structure": {"cell": {"a": 5.497, "b": 7.766, "c": 5.501}, "sites": [["La", "4c", 0.0278, 0.25, 0.4933], ["Ga", "4a", 0, 0, 0], ["O", "4c", -0.0118, 0.25, 0.9266], ["O", "8d", 0.2204, 0.5396, 0.7212]], "relaxed_in": "PBEsol", "starting_structure": "a measured one from the Crystallography Open Database"}, "notes_on_the_results": {"notes": ["Elastic constants in GPa (atoms relaxed under strains of about 1%, x along a and y in the plane of a and b): C₁₁ = 256, C₁₂ = 106, C₁₃ = 116, C₂₂ = 263, C₂₃ = 145, C₃₃ = 310, C₄₄ = 94.2, C₅₅ = 71.0, C₆₆ = 95.3.", "A polycrystal, by Hill's mean: bulk modulus 172 GPa, shear modulus 82.0 GPa, Young's modulus 212 GPa, Poisson's ratio 0.29."]}, "run_times": {"this_calculation": ["Our DFT code, PBEsol relaxation in a fixed cell for the elastic constants, 6 runs (20 atoms, 72 k-points): from 13 s to 30 s (both of those: 5 steps) on 16 vCPUs, summing to 2.0 min.", "Our DFT code, PBEsol relaxation in a fixed cell for the elastic constants (20 atoms, 72 k-points, 1 step): 10 s on 4 vCPUs (AMD EPYC).", "Together these used 33 vCPU-minutes."]}}